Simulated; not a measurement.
{"formula": "C8H6Cl2CuN2", "space_group": "C2/m", "property": "orbital make-up of the electronic states", "method": {"name": "r²SCAN+rVV10, with Löwdin's projections of the states", "program": "our DFT code", "known_error": "In our tests on 61 crystals, our DFT code and VASP agreed within 0.05 eV on a centre and 1 point on a share nine times in ten, but another choice of orbitals often changes a share by 10 to 60% of itself, and typically moves a centre by 0.1 eV, or by 0.3 for an early metal's d and 0.7 for a metal's p."}, "notes": ["Our DFT code projects the states on free atoms' orbitals, made orthogonal by Löwdin's method, and our own script averages over energy, so counts and shares are approximate.", "A shell's centre is the mean energy of the middle 80% of its filled states, over all its element's atoms, and its marks are the means around their 10% and 90% points. Its count includes its share of the bonds, so a formally empty shell has one too.", "Energies are from the valence-band top, and states are counted down to −12 eV. A shell may have gaps between its marks, so its centre is a mean and needn't be a level. Weight in a distant band can pull a mark far out, and the centre too.", "The shares of the highest filled and the lowest empty state are means over any states that are degenerate with them. Those within 0.3 eV can differ, since a flatter band nearby can outweigh that state.", "The rest of the states lies in shells that aren't named, such as most elements' outer s, or in no orbital, as between the atoms. Most metals' empty p shells aren't projected on, so their neighbours' counts and shares take in part of that weight.", "The remaining notes are on the crystal's structure and ground state.", "r²SCAN binds monovalent Cu in halides too weakly against divalent Cu and the metal, by 0.3 to 0.5 eV for each Cu atom in our tests against measurement. So it makes the real CuCl, CuBr and CuI unstable, and halides with less Cu too stable.", "Without a U, the gap in r²SCAN+rVV10 of a compound with moments on an open d shell can be several times too narrow.", "r²SCAN+rVV10 can choose the wrong magnetic order, or give one to a crystal that really has none."], "caution": "Some of these results are doubtful; see the notes after them.", "structure": {"cell": {"a": 12.676, "b": 6.903, "c": 9.74, "beta": 106.98}, "sites": [["Cu", "4i", 0.0436, 0, 0.3444], ["C", "8j", 0.0241, 0.3961, 0.7785], ["C", "8j", 0.0896, 0.2974, 0.8993], ["C", "8j", 0.1097, 0.3981, 0.4388], ["C", "8j", 0.151, 0.3982, 0.0167], ["N", "8j", 0.0423, 0.2969, 0.3351], ["H", "8j", 0.0878, 0.1408, 0.9001], ["H", "8j", 0.1643, 0.3211, 0.5285], ["H", "8j", 0.1981, 0.3203, 0.1113], ["Cl", "4i", 0.1314, 0, 0.6287], ["Cl", "4i", 0.1843, 0, 0.2479]], "relaxed_in": "r²SCAN+rVV10", "starting_structure": "a measured one from the Crystallography Open Database"}, "values": {"filled_shells": {"Cu 3d": {"electrons_per_atom": 9.3, "centre_eV": -2.12, "lower_mark_eV": -3.9, "upper_mark_eV": -0.6}, "C 2p": {"electrons_per_atom": 2.7, "centre_eV": -5.11, "lower_mark_eV": -9.5, "upper_mark_eV": -1.2}, "N 2p": {"electrons_per_atom": 3.5, "centre_eV": -5.46, "lower_mark_eV": -10.2, "upper_mark_eV": -1.9}, "H 1s": {"electrons_per_atom": 0.7, "centre_eV": -5.92, "lower_mark_eV": -9.6, "upper_mark_eV": -3.4}, "Cl 3p": {"electrons_per_atom": 5.6, "centre_eV": -1.65, "lower_mark_eV": -3.6, "upper_mark_eV": -0.5}}, "shares_within_0.3_eV_of_the_valence_band_top_percent": {"Cl 3p": 38, "Cu 3d": 26, "N 2p": 16, "C 2p": 12, "H 1s": 1, "the rest": 7}, "shares_within_0.3_eV_of_the_conduction_band_bottom_percent": {"Cu 3d": 51, "Cl 3p": 23, "N 2p": 13, "C 2p": 4, "H 1s": 1, "the rest": 7}, "shares_of_the_highest_filled_state_percent": {"Cl 3p": 39, "Cu 3d": 26, "N 2p": 18, "C 2p": 7, "H 1s": 2, "the rest": 8}, "shares_of_the_lowest_empty_state_percent": {"Cu 3d": 51, "Cl 3p": 22, "N 2p": 14, "C 2p": 6, "H 1s": 1, "the rest": 7}}, "ground_state": {"method": "r²SCAN+rVV10", "program": "our DFT code", "energy_above_hull_meV_per_atom": 249, "magnetic_order": "antiferromagnetic"}, "notes_on_the_results": {"notes": ["What a shell has below the lowest energy that is counted, as in the 2s bands of N, O and F, is left out, so its count can be short. That limit may run through a band here, so the marks and centres of N 2p may depend on it."]}, "run_times": {"this_property": ["Our DFT code, r²SCAN+rVV10 single point with density of states (76 atoms, 36 k-points, 240-point k-mesh for the density of states, spin-polarised): 5.3 min on 16 vCPUs (AMD EPYC)."]}}